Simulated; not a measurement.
{"formula": "Cu3AsSeS3", "space_group": "Cm", "property": "surface energy and work function", "of": {"face": "(0 0 1)", "terminations": ["half a plane of SeS, with 2 Cu at 1.39 Å beneath it as cut", "half a plane of SeS, with CuAs at 1.38 Å beneath it as cut"]}, "method": {"name": "r²SCAN on a slab", "program": "dft", "known_error": "In our r²SCAN tests, work functions were 0.2 eV too low on average and up to 0.7 (37 faces of 16 crystals), and five elements' mean surface energies within 21% of measurement; compounds' are untested."}, "notes": ["The surface stress is rough: in our test on one face of a metal, it went from 0.8 to 1.9 N/m with the mesh and the thickness.", "The cut leaves half of one plane on each side, and a face that ends in a whole plane can have very different values.", "The cut breaks 5.3 Cu–S (2.26 to 2.29 Å), 5.3 Cu–Se (2.41 to 2.43 Å), 1.8 As–S (2.27 Å) and 1.8 As–Se (2.40 Å) bonds per nm², for the two new faces together.", "The slab's two sides differ, so its energy and stress are their means, and any pair of numbers is in the order of the terminations.", "The slab is bare and stoichiometric. A learned potential (PET-OMat) chose its cut and starting positions, from which r²SCAN relaxed it, with its middle held. A reconstruction may have been missed, and no other thickness was tried.", "The remaining notes are on the crystal's structure and ground state.", "r²SCAN puts Cu's and Ag's filled d levels too high, so such a compound's gap is typically 0.6 to 1.1 eV too narrow, and can close."], "values": {"mean_surface_energy_J_per_m2": 0.49, "work_function_eV": [5.54, 5.68], "mean_tensile_surface_stress_averaged_over_directions_N_per_m": 0.6, "outer_atoms_move_out_from_slab_middle_A": [{"S": 0.01, "Se": 0.16}, {"S": -0.07, "Se": 0.05}]}, "structure": {"cell": {"a": 7.575, "b": 7.509, "c": 6.509, "beta": 125.25}, "sites": [["Cu", "2a", 0, 0, 0], ["Cu", "4b", 0.0046, 0.2646, 0.5262], ["As", "2a", 0.4894, 0, 0.0105], ["Se", "2a", 0.8767, 0, 0.2711], ["S", "2a", 0.3696, 0, 0.26], ["S", "4b", 0.3698, 0.2468, 0.7586]], "relaxed_in": "r²SCAN", "starting_structure": "a calculated one from the Open Quantum Materials Database", "slab": {"atoms": 48, "thickness_A": 15.9, "surface_cell": {"a": 7.51, "b": 7.57, "gamma": 90.0}}}, "ground_state": {"method": "r²SCAN", "program": "dft", "energy_above_hull_meV_per_atom": 33, "magnetic_order": "none"}, "notes_on_the_results": {"notes": ["Relaxing forms new Se–S bonds of 2.34 Å.", "Another cut of this face gives 0.47 J/m², as the mean of its two sides.", "Another cut of this face gives 0.57 J/m², as the mean of its two sides."]}, "run_times": {"this_property": ["The learned potential PET-OMat, first guess at the structure, which DFT may not use (8 atoms): 9 s on 4 vCPUs (AMD EPYC).", "The learned potential PET-OMat, screening and relaxations of candidate slabs, 3 runs (at most 112 atoms): from 40 s (1 face) to 3.0 min (13 faces) on 16 vCPUs (Intel Xeon), summing to 4.5 min.", "r²SCAN relaxation in a fixed cell, 6 runs (cell with vacuum): from 48 s (24 atoms, 49 k-points, 5 steps) to 2.6 min (48 atoms, 25 k-points, 6 steps) on 16 vCPUs (AMD EPYC), summing to 11 min.", "r²SCAN single point, 11 runs: from 51 s (8 atoms, 1,540 k-points) to 3.5 min (24 atoms, 121 k-points, cell with vacuum) on 16 vCPUs (AMD EPYC), summing to 21 min.", "r²SCAN single point with band energies, 2 runs (cell with vacuum): 2.5 min (24 atoms, 121 k-points, bands at 38 k-points) and 4.7 min (48 atoms, 54 k-points, bands at 17 k-points) on 16 vCPUs (AMD EPYC).", "Together these used 12 vCPU-hours.", "These runs were for 6 cuts of its faces together."]}}